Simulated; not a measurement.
{"formula": "Tl3In(AsO4)2", "space_group": "C2/m", "property": "relaxed structure and formation energy", "method": {"name": "r²SCAN", "program": "our DFT code", "known_error": "On oxides and halides in our tests, it missed measured formation enthalpies by 0.07 eV per atom and volumes by 1% on average. Its competing phases and elements may have used any of our builds. Put on one zero, their energies agreed within 0.13 meV per atom in nine of ten, but about one magnetic run in fifty ended in another state."}, "notes": ["A learned potential took the relaxation's first steps, and DFT finished it. No distortion of lower symmetry was looked for, except any that an order of spins or orbitals brings, so the crystal may be unstable against one.", "The values with spin–orbit coupling rest on a further run, with no atom moved. All the others leave it out. In our tests on six compounds, our DFT code and VASP differed by 0.01 eV per atom on average in the coupling's effect on the formation energy.", "The hull is built from a list of measured and predicted phases of these elements, in the same method. Most of those were relaxed by a learned potential and then loosely by DFT, which in a few left the potential's cell as it was.", "Without spin–orbit coupling, which lowers free atoms of Tl, Pb, Bi and Po, the cohesive energy is too high.", "A label such as Tl1 counts that element's sites, in the structure's order.", "Our list of phases has no other structure of this formula, so none was compared.", "The gap in r²SCAN is typically 20 to 30% too narrow, by our tests.", "With spin–orbit coupling a gap in r²SCAN is usually too narrow, so it needn't be nearer the real one than the gap without."], "values": {"formation_energy_eV_per_atom": -1.347, "energy_above_hull_meV_per_atom": 16, "cohesive_energy_eV_per_atom": 4.0, "band_gap_eV": 3.04, "gap_is_direct": false, "least_direct_gap_eV": 3.12, "density_g_per_cm3": 7.33, "volume_Å3_per_atom": 16.27, "magnetic_order": "none", "formation_energy_with_spin_orbit_eV_per_atom": -1.308, "band_gap_with_spin_orbit_eV": 2.88, "least_direct_gap_with_spin_orbit_eV": 2.96, "dimensions_of_bonding": 3, "is_polar": false, "nearest_neighbours_Å": {"As–O": 1.67, "In–O": 2.17, "Tl–O": 2.74}, "neighbours": {"Tl1": "6 O (2 at 2.74 and 4 at 3.13 Å, the nearest two 180° apart) and 2 Tl at 3.40 Å", "Tl2": "8 O at 2.76 to 3.08 Å and 1 Tl at 3.40 Å [2 more O at 3.63 Å]", "In": "6 O (4 at 2.17 and 2 at 2.18 Å) [InO₆ octahedron, angles 85 to 95°]", "As": "4 O (1 at 1.67, 1 at 1.68 and 2 at 1.72 Å) [AsO₄ tetrahedron, angles 105 to 112°]", "O1": "1 As at 1.68 Å, 1 In at 2.18 Å (As–O–In 139°) and 1 Tl at 2.85 Å", "O2": "1 As at 1.67 Å and 4 Tl (1 at 2.74, 1 at 2.92 and 2 at 3.03 Å)", "O3": "1 As at 1.72 Å, 1 In at 2.17 Å (As–O–In 134°) and 3 Tl (1 at 2.76, 1 at 3.08 and 1 at 3.13 Å)"}, "shortest_distances_of_other_pairs_Å": {"Tl–As": 3.36, "Tl–In": 3.79}, "lowest_mixture_of_other_formulas": [{"formula": "Tl3AsO4", "space_group": "P6_3", "share_of_atoms": 0.571, "formation_energy_eV_per_atom": -1.187, "structure_is_from": "the Materials Project"}, {"formula": "InAsO4", "space_group": "Pbcn", "share_of_atoms": 0.429, "formation_energy_eV_per_atom": -1.599, "structure_is_from": "our own calculations"}], "energy_above_that_mixture_meV_per_atom": 16}, "structure": {"cell": {"a": 9.388, "b": 5.774, "c": 8.405, "beta": 90.59}, "sites": [["Tl", "2a", 0, 0, 0], ["Tl", "4i", 0.3097, 0, 0.7932], ["In", "2c", 0, 0, 0.5], ["As", "4i", 0.3467, 0, 0.3153], ["O", "4i", 0.2294, 0, 0.4655], ["O", "4i", 0.2662, 0, 0.1369], ["O", "8j", 0.0426, 0.2634, 0.6779]], "relaxed_in": "r²SCAN", "before_relaxation": {"source": "a calculated one, made by putting other elements into a structure from the Materials Project or the Crystallography Open Database and relaxing it with the learned potential PET-OMat", "space_group": "C2/m", "cell": {"a": 9.654, "b": 5.843, "c": 8.471, "beta": 91.53}, "sites": [["Tl", "2a", 0, 0, 0], ["Tl", "4i", 0.3144, 0, 0.7916], ["In", "2c", 0, 0, 0.5], ["As", "4i", 0.3429, 0, 0.3135], ["O", "4i", 0.2273, 0, 0.464], ["O", "4i", 0.2618, 0, 0.1321], ["O", "8j", 0.0469, 0.2616, 0.6803]]}}, "notes_on_the_results": {"notes": ["Through its 6 O, Tl1 shares faces with 2 Tl, edges with 4 Tl and 2 In, and corners with 6 As. Through its 8 O, Tl2 shares faces with 1 Tl and 1 In, edges with 4 Tl and 3 As, and corners with 6 Tl, 2 In and 2 As. Through its 6 O, In shares faces with 2 Tl, edges with 2 Tl, and corners with 4 Tl and 6 As. Through its 4 O, As shares edges with 3 Tl, and corners with 5 Tl and 3 In.", "The formation energy is relative to hcp Tl, tetragonal In, black As (not its usual form) and O₂ molecules.", "No moments survive from a start with parallel spins.", "The band gap is indirect, from a point near k = (0.83, 0.33, −0.46) to the zone-boundary point k = (0.5, 0.5, −0.5). At their nearest, the two edges' k-points lie 0.29 Å⁻¹ apart. The least direct gap lies at the zone-boundary point k = (0.5, 0.5, −0.5). Here k is in the reciprocal axes of the conventional cell."]}, "run_times": {"relaxation_and_ground_state": ["The learned potential PET-MAD, first guess at the structure, which DFT may not use (14 atoms): 10 s on 4 vCPUs (AMD EPYC).", "Our DFT code, r²SCAN single point, 2 runs (14 atoms): 7 s (30 k-points) and 13 s (48 k-points, spin-polarised) on 4 vCPUs (Intel Xeon).", "Our DFT code, r²SCAN relaxation, 2 runs (14 atoms): 10 s (48 k-points, 9 steps) and 16 s (180 k-points, 2 steps) on 16 vCPUs (Intel Xeon).", "Our DFT code, r²SCAN single point with band energies, 2 runs (14 atoms, 48 k-points): 6 s (bands at 66 k-points) and 10 s (bands at 88 k-points) on 16 vCPUs (Intel Xeon).", "Our DFT code, r²SCAN single point with band energies (14 atoms, 48 k-points, bands at 15 k-points): 16 s on 4 vCPUs (Intel Xeon).", "Our DFT code, r²SCAN+SOC single point with band energies, 2 runs (14 atoms, 30 k-points): 9 s (bands at 12 k-points) and 15 s (with a search for the band edges over many further k-points) on 16 vCPUs (Intel Xeon).", "Together these used 21 vCPU-minutes."]}}